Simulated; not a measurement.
{"defect": "H in place of O", "place": "2.3 Å from the electrode's outer plane at interface 1", "stack": "monoclinic HfO₂(001) between TaN(001) electrodes", "series": ["H in place of O, in a stack of monoclinic HfO₂(001) between TaN(001) electrodes, by its depth", "Impurities in place of O at interface 1, in a stack of monoclinic HfO₂(001) between TaN(001) electrodes, by the element", "H in place of O at the interface, for monoclinic HfO₂ between electrodes, by the electrode"], "model": "The clean cell has 310 atoms and an area of 132 Å², with sides of 11.5 and 11.6 Å. It repeats the electrode and the oxide with no vacuum, so it's a shorted capacitor with two interfaces, whose outer planes of metal are 19.0 Å apart. The electrode is 5 atomic planes of stoichiometric rock-salt TaN(001). It's strained by +3.4% and +2.0% in the plane, to fit the oxide, which has r²SCAN's lattice. The oxide has its exact formula, with no further oxygen for the electrode. From interface 1 to 2, its planes of 10 cations have 12, 18, 20, 20, 20, 19 and 11 O atoms before, between and after them. The electrode has drawn O outwards, so that the oxide's outer layers are rebuilt and have O vacancies of their own. The learned potential PET-MAD annealed its faces from 2200 K, with springs that kept the electrode whole and the layers from mixing. r²SCAN took the lowest of 2 such stacks, tried 28 local disturbances on it (none of the last round lowered it by over 0.06 eV), and relaxed its atoms and period. It is one model, and a real interface has many structures. ", "method": "Plane-wave PAW DFT, with waves that fade out about a cutoff of 510 eV and end at 561, a shifted 2×2×1 k-mesh and 0.2 eV of Gaussian smearing, extrapolated to none. The meta-GGA r²SCAN relaxed all the atoms. The screened hybrid HSE06, the meta-GGA LAK and the GGA PBEsol are single points on its structures. Each functional's last run had a search for lower electronic states, and a free spin unless a note says otherwise. A hybrid gives the oxide the widest gap of these, and is the least suited to the metal. The learned potential PET-MAD relaxed 14 starts at this site. r²SCAN relaxed 3 of the resulting forms. Before r²SCAN's lowest form was chosen, another learned potential relaxed 64 distortions of the best so far, and r²SCAN relaxed 3 of the new forms that it gave. The lattice is the clean stack's. Every formation energy includes r²SCAN's step to a 4×4×1 mesh, which is −0.02 eV. The oxide's band edges are its bulk's in the same functional, lined up by the potential at its inner atoms. The cell is neutral, so any charge on the defect comes from the electrodes, whose Fermi level sets it. Every value is for this cell's 7.5 × 10¹³ defects per cm², with no correction to a lone defect. Inside the oxide that density favours smaller charges, lowers a positive defect's levels and raises a negative one's. No value has vibrations or temperature.", "known_errors": "Against 10 measured barriers for electrons, in stacks with stoichiometric interfaces, HSE06 was 1.34 eV off on average (42% of their size), mostly too low. That failed our check, as it did no better between like cases than predicting no change. Against 8 measured barriers for electrons, in stacks with oxidised interfaces, HSE06 was 0.80 eV off on average (25% of their size), mostly too low. That failed our check, as it did no better between like cases than predicting no change. A defect's shift of the barrier had the measured sign in 9 of 9 cases in HSE06, as a median over sites, though 7 of those medians were under 0.1 eV. No formation energy or size of a shift was checked. Where this model's barriers differ from a real gate's, a defect inside the oxide can take another charge there, and its energy differs by about its charge times that. In r²SCAN, doubling the cell's area (at one k-point) lowered the formation energies of charged defects inside the oxide by 0.07 to 0.21 eV in HfO₂ (four cases, averaging 3.5% of their mean size) and by 0.4 to 0.5 eV in SiO₂ (three, 23%). It moved two in amorphous Al₂O₃ by −0.1 and +0.7 eV, the second of which had rebuilt the small cell's glass, and two at an interface by up to 0.06 eV. A harder search, from other random starts, agreed within 0.02 eV in 22 of 23 sampled cases, and lowered one O vacancy in a glass by 1.4 eV (23%). Both used only PET-MAD. Further starts from another learned potential lowered 5 of 50 cases by over 0.1 eV, by a median of 0.4 eV (19%) and up to 4.8, and the method says whether this case had those. No search annealed, so a lower form can still be missed, above all in a glass.", "notes": ["In r²SCAN the bonding also changed over 5 Å from the defect (N92–Ta102), which is particular to this model, and the bands' shifts include that dipole.", "The barrier's shift is this form's, and not the defect's in general. In r²SCAN another form, in which no atom has left its site, is 0.38 eV higher, and at this cell's density shifts it by −0.05 eV instead of −0.19.", "The clean oxide has filled states of its own in its gap, 0.5 eV under the Fermi level in r²SCAN.", "In LAK the program warned that some Bader basins are unstable, as they can be in a metal, so those atoms' charges are less sure."], "conventions": "A formation energy exchanges atoms with H₂ molecules and O₂ molecules. Edges and peaks count from the Fermi level, and the near atoms' places from the defect, with z rising through the oxide from interface 1 to 2. The barrier runs from the Fermi level to the oxide's conduction edge. The bands' shift fades towards a far electrode because the two are shorted. The barrier's shift follows that of the bands back to the nearer interface, and a positive one raises the electrode's effective work function. A peak is one in the density of Kohn–Sham states on the oxide's atoms near the defect, between −5 and +2.8 eV, and isn't a charge transition level. An orbital of both spins that lay wholly on those atoms would count as two states.", "the_site_in_the_clean_stack_in_r²SCAN": [{"atom": "O132", "bonds_angstrom": ["Hf 2.00", "Hf 2.06", "Ta 2.14"], "bader_charge": -1.36}], "agreement_of_the_functionals": {"formation_energy": "the same sign in all, with a spread of 0.25 eV, or 5% of its mean size", "shift_of_the_barrier": "the same sign in all, with a spread of 0.07 eV, or 36% of its mean size"}, "relaxed_structure": {"r²SCAN": {"bonds_angstrom": {"H311": {"Ta129": 1.9, "Hf142": 1.96, "Hf148": 2.37}}, "new_bonds_between_host_atoms_angstrom": {"N92–Ta102": 2.46}, "broken_bonds_angstrom": {"N99–Ta129": 3.06, "N122–Ta129": 3.11}, "largest_move_of_a_host_atom_angstrom": {"within 5 Å": 1.03, "beyond": 0.44}, "near_atoms_angstrom": {"H311": [0.0, 0.0, 0.0], "Ta129": [0.51, 0.98, -1.55], "Hf142": [1.83, -0.15, 0.68], "O138": [-2.17, -0.71, -0.35], "Hf148": [-1.17, -1.84, 0.94], "O157": [0.56, -1.29, 1.96], "N127": [0.15, -0.98, -2.3], "Hf144": [-2.43, 1.35, -0.02], "O162": [1.3, 1.28, 2.25], "O168": [-1.69, -0.29, 2.48], "Hf147": [0.76, 2.83, 0.83], "O136": [2.47, -1.77, -0.21], "O133": [-0.13, -3.1, -0.31], "O153": [-1.17, 2.59, 1.33], "Ta130": [-2.23, -1.27, -2.37], "Ta128": [2.52, -0.89, -2.27], "Hf177": [-0.01, 0.23, 3.52]}}}, "other_minima_without_the_electronic_search": {"r²SCAN": [{"eV_higher": 0.29, "bonded_to": "two Hf and one Ta"}, {"eV_higher": 0.38, "bonded_to": "two Hf and one Ta"}, {"eV_higher": 0.42, "bonded_to": "two Hf and one Ta"}]}, "electrons": {"HSE06": {"oxide_edges_nearest_the_defect_in_the_clean_stack_eV": {"valence": -4.72}, "those_edges_as_the_layer_of_defects_shifts_them_eV": {"valence": -4.8, "conduction": 0.88}, "peaks_that_it_adds_in_that_gap": [{"eV": -1.46, "state": "filled", "states_on_the_near_atoms": 1.1, "mostly_on": ["Hf147", "Hf142", "H311"]}], "bader_electrons_gained_by_the_electrode": 0.76, "bader_charges": {"H311": -0.6, "Ta129": 0.74, "Hf142": 2.15, "Hf148": 2.73}, "their_changes_from_the_clean_stack": {"Ta129": -1.44, "Hf142": -0.48, "Hf148": -0.01}, "spin_on_the_near_atoms_muB": 0.0, "shift_of_the_oxide's_bands_eV_by_distance_from_that_interface": {"5 Å": -0.12, "7 Å": -0.16, "10 Å": -0.13, "12 Å": -0.1, "15 Å": -0.08}}, "LAK": {"oxide_edges_nearest_the_defect_in_the_clean_stack_eV": {"valence": -4.11}, "those_edges_as_the_layer_of_defects_shifts_them_eV": {"valence": -4.15}, "peaks_that_it_adds_in_that_gap": [{"eV": -1.19, "state": "filled", "states_on_the_near_atoms": 1.3, "mostly_on": ["Hf147", "Hf142", "H311", "Hf144"]}], "bader_electrons_gained_by_the_electrode": 0.79, "bader_charges": {"H311": -0.64, "Ta129": 0.72, "Hf142": 2.19, "Hf148": 2.73}, "their_changes_from_the_clean_stack": {"Ta129": -1.51, "Hf142": -0.44, "Hf148": -0.01}, "spin_on_the_near_atoms_muB": 0.0, "shift_of_the_oxide's_bands_eV_by_distance_from_that_interface": {"5 Å": -0.1, "7 Å": -0.13, "10 Å": -0.1, "12 Å": -0.08, "15 Å": -0.06}}, "r²SCAN": {"oxide_edges_nearest_the_defect_in_the_clean_stack_eV": {"valence": -3.93}, "those_edges_as_the_layer_of_defects_shifts_them_eV": {"valence": -3.99, "conduction": 0.6}, "peaks_that_it_adds_in_that_gap": [{"eV": -1.07, "state": "filled", "states_on_the_near_atoms": 1.3, "mostly_on": ["Hf147", "Hf142", "H311", "Hf144"]}], "bader_electrons_gained_by_the_electrode": 0.73, "bader_charges": {"H311": -0.6, "Ta129": 0.77, "Hf142": 2.11, "Hf148": 2.68}, "their_changes_from_the_clean_stack": {"Ta129": -1.37, "Hf148": -0.01}, "spin_on_the_near_atoms_muB": 0.0, "shift_of_the_oxide's_bands_eV_by_distance_from_that_interface": {"5 Å": -0.1, "7 Å": -0.13, "10 Å": -0.1, "12 Å": -0.08, "15 Å": -0.06}}, "PBEsol": {"oxide_edges_nearest_the_defect_in_the_clean_stack_eV": {"valence": -3.51}, "those_edges_as_the_layer_of_defects_shifts_them_eV": {"valence": -3.55, "conduction": 0.43}, "peaks_that_it_adds_in_that_gap": [{"eV": -0.82, "state": "filled", "states_on_the_near_atoms": 1.4, "mostly_on": ["Hf147", "Hf142", "H311", "Hf144"]}], "bader_electrons_gained_by_the_electrode": 0.67, "bader_charges": {"H311": -0.55, "Ta129": 0.77, "Hf142": 1.99, "Hf148": 2.56}, "their_changes_from_the_clean_stack": {"Ta129": -1.25, "Hf148": -0.01}, "spin_on_the_near_atoms_muB": 0.0, "shift_of_the_oxide's_bands_eV_by_distance_from_that_interface": {"5 Å": -0.07, "7 Å": -0.11, "10 Å": -0.08, "12 Å": -0.06, "15 Å": -0.05}}}, "run_times": ["search of the defect's forms with the learned potential PET-MAD (310 atoms): 237 s on 16 vCPUs (AMD EPYC).", "relaxation with r²SCAN (310 atoms): 14 s on one H200.", "single point with r²SCAN, 4 runs (310 atoms): 575 to 4,084 s each on 32 vCPUs (AMD EPYC, Intel Xeon).", "relaxation with r²SCAN, 6 runs (310 atoms): 432 to 1,732 s each on 32 vCPUs (AMD EPYC, AMD EPYC 9755, Intel Xeon).", "relaxations with a learned potential, and not DFT (310 atoms): 9 s on one shared H100.", "relaxation with r²SCAN (310 atoms): 31 s on one H100.", "single point with HSE06 (310 atoms): 318 s on one H200.", "single point with HSE06 (310 atoms): 467 s on one H100.", "single point with LAK (310 atoms): 2,741 s on 32 vCPUs (AMD EPYC).", "single point with LAK (310 atoms): 133 s on one H100.", "single point with PBEsol, 2 runs (310 atoms): 1,035 to 3,042 s each on 32 vCPUs (AMD EPYC, AMD EPYC 9755)."]}